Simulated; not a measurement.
{"material": "amorphous SiO₂/largely crystalline HfO₂ with an oxide layer of 75% Y and 25% Ta", "family": "dipole layers between amorphous silica and largely crystalline hafnia", "design": {"dopant": "Y", "codopant": "Ta", "share": 25}, "added_cations_1e14_per_cm2": {"Ta": 1.81, "Y": 5.44}, "method": "Learned potentials made this structure. NEP89 quenched the two films, and PET-MAD relaxed them, and then, with every mass set to 25 u, melted the middle of the stack at 5000 K, held it at 3200 K for 4.5 ps, cooled it to 1400 K in 9 ps and then to 100 K, and relaxed it. r²SCAN at 500 eV (PAW, Γ point, dipole correction) then relaxed it for up to 12 steps, towards 0.12 eV/Å. Atoms tagged 0 stayed where the potentials put them, and those tagged 2 moved as one body. The undoped stacks' and crystalline oxides' values were calculated beforehand in the DFT code, with the same PAW files. A threshold shift is the vacuum step of a blank, which is the same stack with a layer of HfO₂, less this stack's.", "check_against_measurements": "This method missed its check: for six elements, differences between mean shifts were 0.32 V off, where 0.25 was allowed and predicting no change gives 0.44. That supports a large change's direction, and not its size. The other quantities are unchecked. Measured with Y alone, in other stacks: −0.14 V for 0.1 nm of its oxide, and −0.22 V for 0.7 nm (Zheng et al., IEEE Transactions on Electron Devices, 2022).", "limits": "There is no silicon channel, gate metal or fixed charge, and the layer was put at the interface by hand. The potentials have no explicit long-range electrostatics. PET-MAD's energies favour large dipoles more than r²SCAN's do, so it probably exaggerates differences between layers. The slab's free faces can set its gap. The melt's height is fixed by an assumed volume for each oxide, which the added thickness mostly repeats.", "note": "This is one small glass. Its step scatters from glass to glass by 0.6 to 1.2 V, depending on the layer, so only the mean of many is a prediction. A state's shares are as the DFT code divides it among the atoms, and another division would give other shares.", "zero_of_the_shifts": "The blank only adds HfO₂ to HfO₂, which should shift nothing, yet its vacuum step lies 0.26 ± 0.05 V from that of the stack with no layer, for an unknown cause. So the zero of these shifts is unsure by about that much, and those from the blank were mostly more negative than the measured ones. This layer's mean shift is negative from the blank and positive from the stack with no layer, so the calculation doesn't show which way it moves a threshold.", "threshold_shift_of_all_cells_V": {"mean": -0.205, "standard_error": 0.072, "cells": 128, "mean_from_the_stack_with_no_layer": 0.06}, "r2SCAN": {"vacuum_step_hafnia_less_silica_eV": -2.289, "slab_gap_eV": 3.543, "highest_filled_state_shares": {"Si": 0.04, "O": 0.95, "Hf": 0.0, "Ta": 0.0, "Y": 0.01}, "lowest_empty_state_shares": {"Si": 0.01, "O": 0.34, "Hf": 0.06, "Ta": 0.56, "Y": 0.03}, "threshold_shift_V": 0.506, "largest_force_left_eV_per_angstrom": 0.118, "dopants": {"Ta": {"effective_coordination_number": 4.48, "oxygen_bond_angstrom": 1.908, "share_of_its_oxygens_on_Si": 0.4, "share_of_its_oxygens_on_Hf": 0.4}, "Y": {"effective_coordination_number": 5.38, "oxygen_bond_angstrom": 2.266, "share_of_its_oxygens_on_Si": 0.41, "share_of_its_oxygens_on_Hf": 0.66}}, "Si_O_Si_bridges": 41, "oxygens_on_one_Si": 14, "O_O_bonds": 0}, "structure_from_the_learned_potentials": {"cell_angstrom": [10.5, 10.5, 30.0], "elements": "Si Si Si O O Si O Si O O O O O Si O Si O Si O O O Si O O Si O O O O O Si Si Si O Si Si O Si O O O O Si O Si O O O O O Si Si O O O Si Si O O O Si O O Si O O O O O O O O O O Hf O Hf Hf Hf O O Hf O O O O O O Hf Hf O Hf Hf O O Hf Hf O O Hf Hf Hf O O O Hf O Hf O Hf Hf O O O O O Hf O O Hf O O O O O O O O O O Hf O O O O O Hf O O Hf O O O Hf Ta O O Y O O O O Y O O O O Y O Y O Y Y O O Ta", "tags": "0111111110000101010111011111001000110011111001111100000000010000100101112111222211211221122121221212212121112212111211221111212112112221212222211111111111111111111111", "positions_angstrom": [[6.223, 4.49, 6.842], [7.428, 4.177, 9.677], [7.375, 10.411, 12.887], [2.684, 5.96, 11.541], [5.929, 0.226, 13.616], [1.501, 4.841, 11.467], [0.91, 4.777, 9.93], [0.47, 5.76, 14.021], [0.331, 5.456, 12.44], [4.187, 0.811, 6.192], [7.568, 8.087, 6.293], [6.368, 3.982, 8.37], [7.666, 4.291, 6.094], [5.416, 6.169, 13.509], [9.73, 7.758, 7.775], [3.693, 7.194, 11.424], [4.166, 2.169, 8.386], [9.359, 0.454, 14.956], [9.373, 4.705, 8.029], [8.487, 0.873, 13.646], [4.517, 7.431, 12.903], [0.862, 8.786, 13.48], [4.89, 8.663, 6.647], [9.785, 5.123, 14.843], [7.417, 7.996, 14.745], [7.342, 5.801, 10.068], [6.855, 6.605, 14.133], [6.736, 8.545, 10.871], [3.679, 10.112, 8.485], [10.27, 10.38, 7.502], [7.136, 9.917, 9.896], [9.988, 9.17, 8.516], [6.169, 7.696, 7.102], [6.127, 0.39, 8.667], [6.38, 7.116, 10.123], [6.054, 3.69, 12.24], [9.416, 6.224, 5.745], [9.2, 7.764, 6.24], [1.956, 3.405, 11.924], [4.736, 2.878, 12.712], [6.243, 8.611, 15.678], [0.528, 8.691, 11.91], [1.522, 9.326, 10.687], [8.571, 9.499, 9.193], [10.389, 3.931, 9.041], [4.827, 6.77, 10.368], [7.431, 0.288, 11.302], [8.969, 3.544, 9.924], [2.933, 8.524, 10.947], [4.052, 10.481, 16.833], [9.216, 4.729, 6.398], [3.746, 9.859, 6.865], [6.428, 7.874, 8.726], [5.076, 3.48, 6.237], [2.205, 9.547, 6.325], [0.645, 10.102, 6.169], [0.906, 2.618, 6.5], [0.977, 9.071, 9.136], [0.717, 1.18, 5.697], [6.625, 3.317, 10.81], [3.995, 2.358, 6.766], [5.842, 6.102, 6.804], [2.51, 2.918, 6.374], [4.596, 0.791, 9.148], [4.456, 0.889, 10.713], [0.59, 2.769, 8.119], [10.373, 3.712, 5.823], [1.581, 0.356, 11.049], [10.183, 8.895, 5.474], [6.888, 2.034, 15.835], [2.359, 9.01, 13.934], [5.792, 5.276, 12.233], [9.68, 4.688, 22.704], [0.637, 8.635, 20.39], [5.373, 2.057, 14.48], [8.527, 10.373, 16.268], [0.931, 0.553, 22.997], [6.18, 8.462, 24.094], [2.676, 3.215, 24.096], [6.18, 9.935, 22.705], [4.082, 2.948, 15.793], [9.663, 1.932, 20.454], [6.179, 1.963, 22.511], [0.9, 0.736, 20.816], [2.598, 9.145, 18.966], [4.428, 1.918, 24.469], [0.93, 1.923, 24.469], [4.372, 8.76, 20.713], [6.363, 2.014, 20.362], [9.68, 3.217, 24.096], [2.681, 9.938, 22.711], [9.6, 7.249, 20.36], [6.177, 3.214, 24.096], [8.321, 3.6, 17.458], [0.93, 7.171, 24.47], [9.683, 8.466, 24.098], [4.294, 10.157, 18.843], [2.68, 1.966, 22.511], [6.36, 6.285, 18.765], [4.429, 0.551, 22.996], [4.427, 5.8, 22.99], [6.071, 7.648, 20.401], [6.183, 7.212, 22.507], [4.42, 1.143, 20.477], [7.926, 1.919, 24.467], [0.766, 10.041, 18.903], [3.136, 3.815, 19.489], [2.427, 2.212, 20.317], [7.931, 7.168, 24.463], [0.929, 5.805, 22.993], [7.78, 4.838, 19.107], [0.926, 4.365, 24.523], [7.921, 0.806, 20.944], [1.861, 3.74, 16.848], [9.65, 0.95, 18.663], [4.428, 4.36, 24.517], [8.019, 1.597, 17.431], [0.904, 6.127, 20.854], [9.686, 1.968, 22.513], [2.68, 8.464, 24.096], [2.774, 6.426, 19.037], [5.895, 3.736, 19.372], [7.93, 8.393, 19.962], [6.547, 0.981, 18.593], [7.928, 4.361, 24.519], [7.922, 5.966, 20.902], [9.682, 9.938, 22.709], [1.0, 6.827, 16.888], [0.646, 3.238, 20.031], [6.179, 4.685, 22.704], [2.544, 7.701, 20.471], [4.599, 6.122, 20.861], [4.431, 7.166, 24.463], [2.678, 7.215, 22.509], [9.69, 7.217, 22.51], [3.522, 0.988, 14.312], [7.928, 5.8, 22.992], [9.827, 8.571, 18.124], [2.676, 4.688, 22.708], [7.929, 0.55, 22.996], [4.432, 9.608, 24.521], [7.928, 9.61, 24.522], [0.932, 9.614, 24.526], [4.484, 5.219, 19.048], [0.072, 8.241, 16.369], [7.813, 8.933, 13.472], [2.281, 1.152, 18.612], [2.399, 1.44, 16.39], [4.598, 5.31, 14.551], [6.95, 3.309, 13.556], [4.083, 5.572, 17.104], [9.949, 1.843, 15.541], [2.983, 1.567, 12.064], [9.524, 5.862, 18.85], [1.936, 5.346, 14.543], [5.673, 8.795, 18.616], [1.092, 9.84, 16.804], [1.139, 5.026, 18.687], [8.153, 3.226, 20.261], [8.52, 3.531, 15.073], [0.334, 7.419, 14.266], [4.289, 9.458, 14.796], [7.562, 8.7, 17.663], [8.646, 7.731, 15.829], [10.416, 9.789, 14.46], [3.208, 4.65, 15.797]]}, "structure_after_r2SCAN": {"cell_angstrom": [10.5, 10.5, 30.0], "elements": "Si Si Si O O Si O Si O O O O O Si O Si O Si O O O Si O O Si O O O O O Si Si Si O Si Si O Si O O O O Si O Si O O O O O Si Si O O O Si Si O O O Si O O Si O O O O O O O O O O Hf O Hf Hf Hf O O Hf O O O O O O Hf Hf O Hf Hf O O Hf Hf O O Hf Hf Hf O O O Hf O Hf O Hf Hf O O O O O Hf O O Hf O O O O O O O O O O Hf O O O O O Hf O O Hf O O O Hf Ta O O Y O O O O Y O O O O Y O Y O Y Y O O Ta", "tags": "0111111110000101010111011111001000110011111001111100000000010000100101112111222211211221122121221212212121112212111211221111212112112221212222211111111111111111111111", "positions_angstrom": [[6.223, 4.49, 6.842], [7.437, 4.196, 9.659], [7.219, 10.51, 12.819], [2.669, 5.956, 11.5], [5.77, 0.352, 13.519], [1.421, 4.914, 11.467], [0.92, 4.778, 9.91], [0.34, 5.922, 13.928], [0.244, 5.661, 12.338], [4.187, 0.811, 6.192], [7.568, 8.087, 6.293], [6.368, 3.982, 8.37], [7.666, 4.291, 6.094], [5.313, 6.188, 13.465], [9.73, 7.758, 7.775], [3.629, 7.23, 11.402], [4.166, 2.169, 8.386], [9.19, 0.59, 14.86], [9.373, 4.705, 8.029], [8.319, 0.997, 13.557], [4.41, 7.462, 12.903], [0.672, 8.901, 13.416], [4.89, 8.663, 6.647], [9.699, 5.206, 14.742], [7.212, 8.1, 14.69], [7.321, 5.815, 10.055], [6.713, 6.657, 14.15], [6.732, 8.553, 10.867], [3.679, 10.112, 8.485], [10.27, 10.38, 7.502], [7.118, 9.914, 9.86], [9.988, 9.17, 8.516], [6.169, 7.696, 7.102], [6.127, 0.39, 8.667], [6.353, 7.131, 10.126], [5.953, 3.77, 12.142], [9.416, 6.224, 5.745], [9.2, 7.764, 6.24], [1.758, 3.49, 12.061], [4.607, 2.99, 12.573], [6.027, 8.733, 15.589], [0.396, 8.751, 11.845], [1.455, 9.363, 10.681], [8.571, 9.499, 9.193], [10.389, 3.931, 9.041], [4.776, 6.857, 10.342], [7.346, 0.332, 11.238], [8.976, 3.562, 9.937], [2.852, 8.565, 10.991], [3.801, 10.565, 16.692], [9.216, 4.729, 6.398], [3.746, 9.859, 6.865], [6.428, 7.874, 8.726], [5.076, 3.48, 6.237], [2.205, 9.547, 6.325], [0.645, 10.102, 6.169], [0.906, 2.618, 6.5], [0.977, 9.071, 9.136], [0.717, 1.18, 5.697], [6.61, 3.342, 10.776], [3.995, 2.358, 6.766], [5.842, 6.102, 6.804], [2.51, 2.918, 6.374], [4.596, 0.791, 9.148], [4.399, 0.89, 10.705], [0.59, 2.769, 8.119], [10.373, 3.712, 5.823], [1.485, 0.398, 11.015], [10.183, 8.895, 5.474], [6.693, 2.14, 15.714], [2.158, 9.079, 13.915], [5.749, 5.368, 12.155], [9.398, 4.829, 22.533], [0.382, 8.755, 20.277], [5.19, 2.186, 14.367], [8.337, 10.525, 16.159], [0.649, 0.694, 22.826], [5.898, 8.602, 23.923], [2.394, 3.356, 23.926], [5.898, 10.076, 22.534], [3.869, 2.991, 15.711], [9.406, 2.066, 20.291], [5.897, 2.104, 22.341], [0.634, 0.859, 20.661], [2.316, 9.209, 18.787], [4.146, 2.059, 24.298], [0.648, 2.064, 24.298], [4.083, 8.873, 20.557], [6.101, 2.113, 20.172], [9.397, 3.358, 23.926], [2.399, 10.079, 22.54], [9.334, 7.378, 20.174], [5.894, 3.354, 23.925], [8.096, 3.768, 17.276], [0.648, 7.312, 24.299], [9.401, 8.607, 23.927], [3.987, 10.248, 18.695], [2.398, 2.106, 22.34], [6.07, 6.395, 18.612], [4.147, 0.692, 22.825], [4.145, 5.941, 22.819], [5.788, 7.765, 20.228], [5.901, 7.352, 22.336], [4.156, 1.25, 20.325], [7.643, 2.059, 24.297], [0.507, 10.156, 18.784], [2.878, 3.905, 19.303], [2.168, 2.321, 20.145], [7.648, 7.309, 24.292], [0.647, 5.946, 22.823], [7.514, 4.976, 18.921], [0.644, 4.506, 24.352], [7.66, 0.936, 20.784], [1.63, 3.833, 16.652], [9.415, 1.074, 18.519], [4.146, 4.5, 24.347], [7.814, 1.76, 17.293], [0.626, 6.244, 20.683], [9.404, 2.108, 22.342], [2.398, 8.605, 23.925], [2.508, 6.504, 18.875], [5.63, 3.833, 19.19], [7.643, 8.53, 19.836], [6.35, 1.06, 18.43], [7.646, 4.502, 24.348], [7.652, 6.084, 20.728], [9.4, 10.079, 22.539], [0.755, 6.937, 16.808], [0.39, 3.344, 19.844], [5.897, 4.826, 22.533], [2.269, 7.788, 20.298], [4.31, 6.233, 20.701], [4.149, 7.307, 24.292], [2.396, 7.356, 22.339], [9.408, 7.358, 22.34], [3.342, 1.089, 14.164], [7.646, 5.941, 22.821], [9.575, 8.679, 18.051], [2.394, 4.828, 22.537], [7.647, 0.691, 22.826], [4.15, 9.749, 24.35], [7.646, 9.751, 24.351], [0.65, 9.754, 24.356], [4.221, 5.319, 18.892], [-0.164, 8.351, 16.285], [7.635, 9.034, 13.434], [2.052, 1.235, 18.464], [2.151, 1.523, 16.206], [4.512, 5.221, 14.429], [6.799, 3.398, 13.482], [3.852, 5.688, 16.94], [9.794, 1.971, 15.447], [2.864, 1.669, 11.958], [9.261, 5.98, 18.688], [1.834, 5.602, 14.445], [5.391, 8.902, 18.466], [0.823, 9.964, 16.698], [0.867, 5.12, 18.488], [7.888, 3.325, 20.029], [8.373, 3.667, 14.946], [0.09, 7.555, 14.206], [4.105, 9.568, 14.662], [7.304, 8.948, 17.568], [8.419, 7.865, 15.789], [10.232, 9.928, 14.356], [3.024, 4.719, 15.652]]}, "run_times": ["melt and quench of 2 cells with the learned potential PET-MAD, 64 runs (166 atoms): 3,038 to 5,411 s each on 4 vCPUs (AMD EPYC).", "r²SCAN relaxation, 128 runs (166 atoms): 117 to 782 s each on 16 vCPUs (AMD EPYC, Intel Xeon).", "HSE06 single point, 4 runs (166 atoms): 373 to 841 s each on 16 vCPUs (AMD EPYC, Intel Xeon)."]}